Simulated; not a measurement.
{"formula": "BiCdI", "space_group": "P2_1/m", "property": "Bader charges", "method": {"name": "r²SCAN+rVV10, with Bader's analysis of the density", "program": "our DFT code", "known_error": "In our tests on over 100 crystals, our DFT code's and VASP's mean charges of an element differed by 0.01 e in the median, and by about 0.3 e at most, in perchlorates, where our DFT code's match a calculation with all the electrons."}, "notes": ["A Bader charge is not an oxidation state: in a salt it's usually smaller, and in an alloy it also counts how the atoms share the space.", "Our own script averages the atoms' charges, and gives any maximum of the density on a bond between two like atoms of a non-metal or metalloid to those atoms.", "The values leave out spin–orbit coupling.", "The remaining notes are on the crystal's structure and ground state.", "The ground state's two gaps alone don't show whether spin–orbit coupling has inverted the bands.", "Without spin–orbit coupling, the gap in r²SCAN+rVV10 of a compound of Pb, Bi or Po can be far wider than the real one, as it is in PbTe and Bi₂Te₃.", "With spin–orbit coupling a gap in r²SCAN+rVV10 is usually too narrow, unless the bands are inverted, so it needn't be nearer the real one than the gap without."], "values": {"mean_charges_e": {"Bi": 0.0, "Cd": 0.5, "I": -0.5}, "mean_basin_volumes_Å3": {"Bi": 39.4, "Cd": 25.2, "I": 42.5}}, "structure": {"cell": {"a": 5.231, "b": 4.407, "c": 9.543, "beta": 103.4}, "sites": [["Bi", "2e", 0.1991, 0.25, 0.0526], ["Cd", "2e", 0.0378, 0.25, 0.3138], ["I", "2e", 0.3125, 0.25, 0.6252]], "relaxed_in": "r²SCAN+rVV10", "starting_structure": "a calculated one from the Alexandria database"}, "ground_state": {"method": "r²SCAN+rVV10", "program": "our DFT code", "energy_above_hull_meV_per_atom": 41, "magnetic_order": "none"}, "run_times": {"this_property": ["Our DFT code, r²SCAN+rVV10 single point with Bader charges (6 atoms, 180 k-points): 36 s on 4 vCPUs (Intel Xeon)."]}}